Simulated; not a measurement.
{"series": "Ions by the loss of X from SbH2X, in the gas", "what_changes": "the ligand X", "about": "These values are gathered from the members' own records, and the series may have further members that aren't given here. A pair of members is compared in the methods that have both. The methods disagree on it if two put it in opposite orders, each by more than any stated margin, and it's otherwise too close to tell if one is within that margin. Signs are counted likewise. A percentage is null where the mean size is within the margin. Agreement between methods doesn't show that they're right.", "quantities": [{"quantity": "the threshold at 0 K of dissociative attachment, with the electron on what is lost, in eV", "methods_and_checks": ["A threshold is the least energy that an electron has to bring for the parts at rest, with no barrier or resonance calculated, and a negative one means that the step gives out energy. Single points in PySCF, in a triple-zeta basis with diffuse functions (quadruple zeta for CCSD(T)), on ωB97X-D3(BJ) structures, with a shared spin–orbit shift and, unless the value is vertical, zero-point energy. A member may never have been made. Each ion has the lowest form that any start reached. Other isomers weren't searched for, and may lie lower. Thresholds of attachment aren't checked against measurements."], "members": [{"member": "e⁻ + SbH3 → SbH2 + H⁻ (X = H)", "ωB97M-V": 2.01, "PBE0-D3(BJ)": 2.13, "r²SCAN-D4": 2.05, "B2GP-PLYP-D3(BJ)": 2.19, "CCSD(T)": 2.05}, {"member": "e⁻ + SbH2Me → SbH2 + CH3⁻ (X = Me)", "ωB97M-V": 2.33, "PBE0-D3(BJ)": 2.43, "r²SCAN-D4": 2.31, "B2GP-PLYP-D3(BJ)": 2.37, "CCSD(T)": 2.3}, {"member": "e⁻ + SbH2Et → SbH2 + C2H5⁻ (X = Et)", "ωB97M-V": 2.49, "PBE0-D3(BJ)": 2.59, "r²SCAN-D4": 2.46, "B2GP-PLYP-D3(BJ)": 2.55, "CCSD(T)": 2.47}, {"member": "e⁻ + SbH2(iPr) → SbH2 + iPr⁻ (X = iPr, isopropyl)", "ωB97M-V": 2.39, "PBE0-D3(BJ)": 2.45, "r²SCAN-D4": 2.28, "B2GP-PLYP-D3(BJ)": 2.44, "CCSD(T)": 2.36}, {"member": "e⁻ + SbH2(tBu) → SbH2 + tBu⁻ (X = tBu, tert-butyl)", "ωB97M-V": 2.18, "PBE0-D3(BJ)": 2.19, "r²SCAN-D4": 2.0, "B2GP-PLYP-D3(BJ)": 2.19, "CCSD(T)": 2.1}, {"member": "e⁻ + SbH2(vinyl) → SbH2 + C2H3⁻ (X = vinyl, vinyl)", "ωB97M-V": 2.02, "PBE0-D3(BJ)": 2.16, "r²SCAN-D4": 2.04, "B2GP-PLYP-D3(BJ)": 2.13, "CCSD(T)": 2.04}, {"member": "e⁻ + SbH2Ph → SbH2 + Ph⁻ (X = Ph)", "ωB97M-V": 1.68, "PBE0-D3(BJ)": 1.83, "r²SCAN-D4": 1.7, "B2GP-PLYP-D3(BJ)": 1.8, "CCSD(T)": 1.7}, {"member": "e⁻ + SbH2(SiH3) → SbH2 + SiH3⁻ (X = SiH3, silyl)", "ωB97M-V": 1.01, "PBE0-D3(BJ)": 1.13, "r²SCAN-D4": 1.04, "B2GP-PLYP-D3(BJ)": 1.2, "CCSD(T)": 1.03}, {"member": "e⁻ + SbH2(SiMe3) → SbH2 + SiMe3⁻ (X = SiMe3, trimethylsilyl)", "ωB97M-V": 1.73, "PBE0-D3(BJ)": 1.87, "r²SCAN-D4": 1.76, "B2GP-PLYP-D3(BJ)": 1.84, "CCSD(T)": 1.66}, {"member": "e⁻ + SbH2F → SbH2 + F⁻ (X = F)", "ωB97M-V": 0.96, "PBE0-D3(BJ)": 0.97, "r²SCAN-D4": 1.0, "B2GP-PLYP-D3(BJ)": 0.94, "CCSD(T)": 1.02}, {"member": "e⁻ + SbH2Cl → SbH2 + Cl⁻ (X = Cl)", "ωB97M-V": -0.38, "PBE0-D3(BJ)": -0.31, "r²SCAN-D4": -0.37, "B2GP-PLYP-D3(BJ)": -0.35, "CCSD(T)": -0.35}, {"member": "e⁻ + SbH2Br → SbH2 + Br⁻ (X = Br)", "ωB97M-V": -0.64, "PBE0-D3(BJ)": -0.55, "r²SCAN-D4": -0.62, "B2GP-PLYP-D3(BJ)": -0.57, "CCSD(T)": -0.63}, {"member": "e⁻ + SbH2I → SbH2 + I⁻ (X = I)", "ωB97M-V": -0.93, "PBE0-D3(BJ)": -0.81, "r²SCAN-D4": -0.92, "B2GP-PLYP-D3(BJ)": -0.81, "CCSD(T)": -0.91}, {"member": "e⁻ + SbH2(NCO) → SbH2 + NCO⁻ (X = NCO, isocyanato)", "ωB97M-V": -0.35, "PBE0-D3(BJ)": -0.26, "r²SCAN-D4": -0.3, "B2GP-PLYP-D3(BJ)": -0.31, "CCSD(T)": -0.38}, {"member": "e⁻ + SbH2(NH2) → SbH2 + NH2⁻ (X = NH2, amido)", "ωB97M-V": 1.86, "PBE0-D3(BJ)": 1.94, "r²SCAN-D4": 1.83, "B2GP-PLYP-D3(BJ)": 1.87, "CCSD(T)": 1.82}, {"member": "e⁻ + SbH2(NHMe) → SbH2 + NHMe⁻ (X = NHMe, methylamido)", "ωB97M-V": 1.89, "PBE0-D3(BJ)": 1.94, "r²SCAN-D4": 1.83, "B2GP-PLYP-D3(BJ)": 1.94, "CCSD(T)": 1.89}, {"member": "e⁻ + SbH2(NHtBu) → SbH2 + NHtBu⁻ (X = NHtBu, tert-butylamido)", "ωB97M-V": 1.58, "PBE0-D3(BJ)": 1.64, "r²SCAN-D4": 1.47, "B2GP-PLYP-D3(BJ)": 1.62, "CCSD(T)": 1.55}, {"member": "e⁻ + SbH2(NMe2) → SbH2 + NMe2⁻ (X = NMe2, dimethylamido)", "ωB97M-V": 1.54, "PBE0-D3(BJ)": 1.53, "r²SCAN-D4": 1.39, "B2GP-PLYP-D3(BJ)": 1.6, "CCSD(T)": 1.56}, {"member": "e⁻ + SbH2(NEtMe) → SbH2 + NEtMe⁻ (X = NEtMe, ethylmethylamido)", "ωB97M-V": 1.41, "PBE0-D3(BJ)": 1.41, "r²SCAN-D4": 1.26, "B2GP-PLYP-D3(BJ)": 1.46, "CCSD(T)": 1.43}, {"member": "e⁻ + SbH2(NEt2) → SbH2 + NEt2⁻ (X = NEt2, diethylamido)", "ωB97M-V": 1.3, "PBE0-D3(BJ)": 1.3, "r²SCAN-D4": 1.13, "B2GP-PLYP-D3(BJ)": 1.35, "CCSD(T)": 1.3}, {"member": "e⁻ + SbH2(NiPr2) → SbH2 + NiPr2⁻ (X = NiPr2, diisopropylamido)", "ωB97M-V": 1.22, "PBE0-D3(BJ)": 1.24, "r²SCAN-D4": 1.05, "B2GP-PLYP-D3(BJ)": 1.27, "CCSD(T)": 1.17}, {"member": "e⁻ + SbH2(OMe) → SbH2 + OCH3⁻ (X = OMe, methoxo)", "ωB97M-V": 1.19, "PBE0-D3(BJ)": 1.17, "r²SCAN-D4": 1.11, "B2GP-PLYP-D3(BJ)": 1.24, "CCSD(T)": 1.25}, {"member": "e⁻ + SbH2(OEt) → SbH2 + OEt⁻ (X = OEt, ethoxo)", "ωB97M-V": 1.11, "PBE0-D3(BJ)": 1.08, "r²SCAN-D4": 1.0, "B2GP-PLYP-D3(BJ)": 1.15, "CCSD(T)": 1.15}, {"member": "e⁻ + SbH2(OiPr) → SbH2 + OiPr⁻ (X = OiPr, isopropoxo)", "ωB97M-V": 1.0, "PBE0-D3(BJ)": 0.99, "r²SCAN-D4": 0.89, "B2GP-PLYP-D3(BJ)": 1.04, "CCSD(T)": 1.03}, {"member": "e⁻ + SbH2(OtBu) → SbH2 + OtBu⁻ (X = OtBu, tert-butoxo)", "ωB97M-V": 0.92, "PBE0-D3(BJ)": 0.92, "r²SCAN-D4": 0.81, "B2GP-PLYP-D3(BJ)": 0.96, "CCSD(T)": 0.93}, {"member": "e⁻ + SbH2(OSiMe3) → SbH2 + OSiMe3⁻ (X = OSiMe3, trimethylsiloxo)", "ωB97M-V": 0.48, "PBE0-D3(BJ)": 0.53, "r²SCAN-D4": 0.43, "B2GP-PLYP-D3(BJ)": 0.54, "CCSD(T)": 0.47}, {"member": "e⁻ + SbH2(SH) → SbH2 + SH⁻ (X = SH, sulfanyl)", "ωB97M-V": 0.22, "PBE0-D3(BJ)": 0.33, "r²SCAN-D4": 0.24, "B2GP-PLYP-D3(BJ)": 0.29, "CCSD(T)": 0.22}, {"member": "e⁻ + SbH2(SMe) → SbH2 + SMe⁻ (X = SMe, methanethiolato)", "ωB97M-V": 0.53, "PBE0-D3(BJ)": 0.66, "r²SCAN-D4": 0.57, "B2GP-PLYP-D3(BJ)": 0.62, "CCSD(T)": 0.53}], "agreement": {"margin": 0.05, "all methods": {"on_each_member's_sign": {"agree": 28, "disagree": 0}, "on_each_pair's_order": {"agree": 356, "disagree": 2, "too_close_to_tell": 20}}, "PBE0-D3(BJ) against ωB97M-V": {"on_each_member's_sign": {"agree": 28, "disagree": 0}, "on_each_pair's_order": {"agree": 363, "disagree": 0, "too_close_to_tell": 15}, "mean_difference": 0.0625, "mean_absolute_difference_as_percent_of_the_mean_size": 5.1, "mean_absolute_difference_in_changes_between_members_as_percent_of_their_mean_size": 6.3}, "r²SCAN-D4 against ωB97M-V": {"on_each_member's_sign": {"agree": 28, "disagree": 0}, "on_each_pair's_order": {"agree": 358, "disagree": 0, "too_close_to_tell": 20}, "mean_difference": -0.0468, "mean_absolute_difference_as_percent_of_the_mean_size": 5.3, "mean_absolute_difference_in_changes_between_members_as_percent_of_their_mean_size": 8.4}, "B2GP-PLYP-D3(BJ) against ωB97M-V": {"on_each_member's_sign": {"agree": 28, "disagree": 0}, "on_each_pair's_order": {"agree": 363, "disagree": 0, "too_close_to_tell": 15}, "mean_difference": 0.0646, "mean_absolute_difference_as_percent_of_the_mean_size": 5.0, "mean_absolute_difference_in_changes_between_members_as_percent_of_their_mean_size": 4.7}, "CCSD(T) against ωB97M-V": {"on_each_member's_sign": {"agree": 28, "disagree": 0}, "on_each_pair's_order": {"agree": 364, "disagree": 0, "too_close_to_tell": 14}, "mean_difference": 0.000357, "mean_absolute_difference_as_percent_of_the_mean_size": 2.1, "mean_absolute_difference_in_changes_between_members_as_percent_of_their_mean_size": 3.9}}}, {"quantity": "the threshold at 0 K of dissociative ionisation, in eV", "methods_and_checks": ["A threshold is the least energy that an electron has to bring for the parts at rest, with no barrier or resonance calculated, and a negative one means that the step gives out energy. Single points in PySCF, in a triple-zeta basis with diffuse functions (quadruple zeta for CCSD(T)), on ωB97X-D3(BJ) structures, with a shared spin–orbit shift and, unless the value is vertical, zero-point energy. A member may never have been made. Each ion has the lowest form that any start reached. Other isomers weren't searched for, and may lie lower. The check that follows covers only the members that are marked as within it. On 16 measured thresholds of dissociative ionisation (of halomethanes, three hydrides and three carbonyls), ωB97M-V is off by a mean of 0.25 eV (2.1%), which passes the limit of 3% that was set beforehand, as do its trends."], "members": [{"member": "e⁻ + SbH3 → SbH2⁺ + H + 2 e⁻ (X = H)", "ωB97M-V": 11.41, "PBE0-D3(BJ)": 11.45, "r²SCAN-D4": 11.6, "B2GP-PLYP-D3(BJ)": 11.31, "CCSD(T)": 11.37}, {"member": "e⁻ + SbH2Me → SbH2⁺ + CH3 + 2 e⁻ (X = Me)", "ωB97M-V": 11.02, "PBE0-D3(BJ)": 11.09, "r²SCAN-D4": 11.05, "B2GP-PLYP-D3(BJ)": 10.94, "CCSD(T)": 10.95}, {"member": "e⁻ + SbH2Et → SbH2⁺ + C2H5 + 2 e⁻ (X = Et)", "ωB97M-V": 10.88, "PBE0-D3(BJ)": 10.94, "r²SCAN-D4": 10.9, "B2GP-PLYP-D3(BJ)": 10.82, "CCSD(T)": 10.84}, {"member": "e⁻ + SbH2(iPr) → SbH2⁺ + iPr + 2 e⁻ (X = iPr, isopropyl)", "ωB97M-V": 10.73, "PBE0-D3(BJ)": 10.77, "r²SCAN-D4": 10.74, "B2GP-PLYP-D3(BJ)": 10.7, "CCSD(T)": 10.73}, {"member": "e⁻ + SbH2(tBu) → SbH2⁺ + tBu + 2 e⁻ (X = tBu, tert-butyl)", "ωB97M-V": 10.67, "PBE0-D3(BJ)": 10.68, "r²SCAN-D4": 10.64, "B2GP-PLYP-D3(BJ)": 10.66, "CCSD(T)": 10.68}, {"member": "e⁻ + SbH2(vinyl) → SbH2⁺ + C2H3 + 2 e⁻ (X = vinyl, vinyl)", "ωB97M-V": 11.36, "PBE0-D3(BJ)": 11.42, "r²SCAN-D4": 11.38, "B2GP-PLYP-D3(BJ)": 11.34, "CCSD(T)": 11.31}, {"member": "e⁻ + SbH2Ph → SbH2⁺ + Ph + 2 e⁻ (X = Ph)", "ωB97M-V": 11.44, "PBE0-D3(BJ)": 11.48, "r²SCAN-D4": 11.43, "B2GP-PLYP-D3(BJ)": 11.47, "CCSD(T)": 11.42}, {"member": "e⁻ + SbH2(SiH3) → SbH2⁺ + SiH3 + 2 e⁻ (X = SiH3, silyl)", "ωB97M-V": 11.1, "PBE0-D3(BJ)": 11.17, "r²SCAN-D4": 11.18, "B2GP-PLYP-D3(BJ)": 11.05, "CCSD(T)": 11.0}, {"member": "e⁻ + SbH2(SiMe3) → SbH2⁺ + SiMe3 + 2 e⁻ (X = SiMe3, trimethylsilyl)", "ωB97M-V": 11.28, "PBE0-D3(BJ)": 11.32, "r²SCAN-D4": 11.32, "B2GP-PLYP-D3(BJ)": 11.23, "CCSD(T)": 11.17}, {"member": "e⁻ + SbH2F → SbH2⁺ + F + 2 e⁻ (X = F)", "ωB97M-V": 12.93, "PBE0-D3(BJ)": 12.92, "r²SCAN-D4": 13.16, "B2GP-PLYP-D3(BJ)": 12.91, "CCSD(T)": 12.96}, {"member": "e⁻ + SbH2Cl → SbH2⁺ + Cl + 2 e⁻ (X = Cl)", "ωB97M-V": 11.83, "PBE0-D3(BJ)": 11.94, "r²SCAN-D4": 12.07, "B2GP-PLYP-D3(BJ)": 11.77, "CCSD(T)": 11.77}, {"member": "e⁻ + SbH2Br → SbH2⁺ + Br + 2 e⁻ (X = Br)", "ωB97M-V": 11.23, "PBE0-D3(BJ)": 11.45, "r²SCAN-D4": 11.58, "B2GP-PLYP-D3(BJ)": 11.28, "CCSD(T)": 11.23}, {"member": "e⁻ + SbH2I → SbH2⁺ + I + 2 e⁻ (X = I)", "ωB97M-V": 10.63, "PBE0-D3(BJ)": 10.89, "r²SCAN-D4": 10.96, "B2GP-PLYP-D3(BJ)": 10.72, "CCSD(T)": 10.62}, {"member": "e⁻ + SbH2(NCO) → SbH2⁺ + NCO + 2 e⁻ (X = NCO, isocyanato)", "ωB97M-V": 11.77, "PBE0-D3(BJ)": 11.89, "r²SCAN-D4": 11.92, "B2GP-PLYP-D3(BJ)": 11.9, "CCSD(T)": 11.79}, {"member": "e⁻ + SbH2(NH2) → SbH2⁺ + NH2 + 2 e⁻ (X = NH2, amido)", "ωB97M-V": 11.17, "PBE0-D3(BJ)": 11.21, "r²SCAN-D4": 11.24, "B2GP-PLYP-D3(BJ)": 11.12, "CCSD(T)": 11.14}, {"member": "e⁻ + SbH2(NHMe) → SbH2⁺ + NHMe + 2 e⁻ (X = NHMe, methylamido)", "ωB97M-V": 10.91, "PBE0-D3(BJ)": 10.94, "r²SCAN-D4": 10.95, "B2GP-PLYP-D3(BJ)": 10.91, "CCSD(T)": 10.92}, {"member": "e⁻ + SbH2(NHtBu) → SbH2⁺ + NHtBu + 2 e⁻ (X = NHtBu, tert-butylamido)", "ωB97M-V": 10.95, "PBE0-D3(BJ)": 10.98, "r²SCAN-D4": 10.98, "B2GP-PLYP-D3(BJ)": 10.96, "CCSD(T)": 10.96}, {"member": "e⁻ + SbH2(NMe2) → SbH2⁺ + NMe2 + 2 e⁻ (X = NMe2, dimethylamido)", "ωB97M-V": 10.64, "PBE0-D3(BJ)": 10.67, "r²SCAN-D4": 10.67, "B2GP-PLYP-D3(BJ)": 10.67, "CCSD(T)": 10.67}, {"member": "e⁻ + SbH2(NEtMe) → SbH2⁺ + NEtMe + 2 e⁻ (X = NEtMe, ethylmethylamido)", "ωB97M-V": 10.61, "PBE0-D3(BJ)": 10.64, "r²SCAN-D4": 10.64, "B2GP-PLYP-D3(BJ)": 10.64, "CCSD(T)": 10.65}, {"member": "e⁻ + SbH2(NEt2) → SbH2⁺ + NEt2 + 2 e⁻ (X = NEt2, diethylamido)", "ωB97M-V": 10.59, "PBE0-D3(BJ)": 10.62, "r²SCAN-D4": 10.61, "B2GP-PLYP-D3(BJ)": 10.63, "CCSD(T)": 10.63}, {"member": "e⁻ + SbH2(NiPr2) → SbH2⁺ + NiPr2 + 2 e⁻ (X = NiPr2, diisopropylamido)", "ωB97M-V": 10.59, "PBE0-D3(BJ)": 10.61, "r²SCAN-D4": 10.58, "B2GP-PLYP-D3(BJ)": 10.61, "CCSD(T)": 10.59}, {"member": "e⁻ + SbH2(OMe) → SbH2⁺ + OCH3 + 2 e⁻ (X = OMe, methoxo)", "ωB97M-V": 11.29, "PBE0-D3(BJ)": 11.28, "r²SCAN-D4": 11.38, "B2GP-PLYP-D3(BJ)": 11.35, "CCSD(T)": 11.39}, {"member": "e⁻ + SbH2(OEt) → SbH2⁺ + OEt + 2 e⁻ (X = OEt, ethoxo)", "note": "OEt keeps 1 imaginary mode, of up to 64i cm⁻¹, which pushing the atoms that way didn't remove.", "ωB97M-V": 11.29, "PBE0-D3(BJ)": 11.27, "r²SCAN-D4": 11.37, "B2GP-PLYP-D3(BJ)": 11.37, "CCSD(T)": 11.4}, {"member": "e⁻ + SbH2(OiPr) → SbH2⁺ + OiPr + 2 e⁻ (X = OiPr, isopropoxo)", "ωB97M-V": 11.35, "PBE0-D3(BJ)": 11.35, "r²SCAN-D4": 11.44, "B2GP-PLYP-D3(BJ)": 11.43, "CCSD(T)": 11.45}, {"member": "e⁻ + SbH2(OtBu) → SbH2⁺ + OtBu + 2 e⁻ (X = OtBu, tert-butoxo)", "ωB97M-V": 11.33, "PBE0-D3(BJ)": 11.32, "r²SCAN-D4": 11.4, "B2GP-PLYP-D3(BJ)": 11.4, "CCSD(T)": 11.42}, {"member": "e⁻ + SbH2(OSiMe3) → SbH2⁺ + OSiMe3 + 2 e⁻ (X = OSiMe3, trimethylsiloxo)", "ωB97M-V": 12.01, "PBE0-D3(BJ)": 12.0, "r²SCAN-D4": 12.07, "B2GP-PLYP-D3(BJ)": 12.11, "CCSD(T)": 12.11}, {"member": "e⁻ + SbH2(SH) → SbH2⁺ + SH + 2 e⁻ (X = SH, sulfanyl)", "ωB97M-V": 11.12, "PBE0-D3(BJ)": 11.26, "r²SCAN-D4": 11.32, "B2GP-PLYP-D3(BJ)": 11.08, "CCSD(T)": 11.06}, {"member": "e⁻ + SbH2(SMe) → SbH2⁺ + SMe + 2 e⁻ (X = SMe, methanethiolato)", "ωB97M-V": 10.96, "PBE0-D3(BJ)": 11.09, "r²SCAN-D4": 11.15, "B2GP-PLYP-D3(BJ)": 10.95, "CCSD(T)": 10.93}], "agreement": {"margin": 0.05, "all methods": {"on_each_member's_sign": {"agree": 28, "disagree": 0}, "on_each_pair's_order": {"agree": 305, "disagree": 20, "too_close_to_tell": 53}}, "PBE0-D3(BJ) against ωB97M-V": {"on_each_member's_sign": {"agree": 28, "disagree": 0}, "on_each_pair's_order": {"agree": 330, "disagree": 5, "too_close_to_tell": 43}, "mean_difference": 0.0557, "mean_absolute_difference_as_percent_of_the_mean_size": 0.5, "mean_absolute_difference_in_changes_between_members_as_percent_of_their_mean_size": 12.8}, "r²SCAN-D4 against ωB97M-V": {"on_each_member's_sign": {"agree": 28, "disagree": 0}, "on_each_pair's_order": {"agree": 324, "disagree": 9, "too_close_to_tell": 45}, "mean_difference": 0.0943, "mean_absolute_difference_as_percent_of_the_mean_size": 0.9, "mean_absolute_difference_in_changes_between_members_as_percent_of_their_mean_size": 20.1}, "B2GP-PLYP-D3(BJ) against ωB97M-V": {"on_each_member's_sign": {"agree": 28, "disagree": 0}, "on_each_pair's_order": {"agree": 330, "disagree": 4, "too_close_to_tell": 44}, "mean_difference": 0.00857, "mean_absolute_difference_as_percent_of_the_mean_size": 0.4, "mean_absolute_difference_in_changes_between_members_as_percent_of_their_mean_size": 12.8}, "CCSD(T) against ωB97M-V": {"on_each_member's_sign": {"agree": 28, "disagree": 0}, "on_each_pair's_order": {"agree": 327, "disagree": 3, "too_close_to_tell": 48}, "mean_difference": 0.0025, "mean_absolute_difference_as_percent_of_the_mean_size": 0.4, "mean_absolute_difference_in_changes_between_members_as_percent_of_their_mean_size": 12.7}}}, {"quantity": "the threshold at 0 K of dissociative attachment, with the electron on what remains, in eV", "methods_and_checks": ["A threshold is the least energy that an electron has to bring for the parts at rest, with no barrier or resonance calculated, and a negative one means that the step gives out energy. Single points in PySCF, in a triple-zeta basis with diffuse functions (quadruple zeta for CCSD(T)), on ωB97X-D3(BJ) structures, with a shared spin–orbit shift and, unless the value is vertical, zero-point energy. A member may never have been made. Each ion has the lowest form that any start reached. Other isomers weren't searched for, and may lie lower. Thresholds of attachment aren't checked against measurements."], "members": [{"member": "e⁻ + SbH3 → SbH2⁻ + H (X = H)", "ωB97M-V": 1.46, "PBE0-D3(BJ)": 1.41, "r²SCAN-D4": 1.45, "B2GP-PLYP-D3(BJ)": 1.46, "CCSD(T)": 1.44}, {"member": "e⁻ + SbH2Me → SbH2⁻ + CH3 (X = Me)", "ωB97M-V": 1.07, "PBE0-D3(BJ)": 1.06, "r²SCAN-D4": 0.9, "B2GP-PLYP-D3(BJ)": 1.08, "CCSD(T)": 1.02}, {"member": "e⁻ + SbH2Et → SbH2⁻ + C2H5 (X = Et)", "ωB97M-V": 0.93, "PBE0-D3(BJ)": 0.9, "r²SCAN-D4": 0.75, "B2GP-PLYP-D3(BJ)": 0.97, "CCSD(T)": 0.91}, {"member": "e⁻ + SbH2(iPr) → SbH2⁻ + iPr (X = iPr, isopropyl)", "ωB97M-V": 0.78, "PBE0-D3(BJ)": 0.74, "r²SCAN-D4": 0.59, "B2GP-PLYP-D3(BJ)": 0.84, "CCSD(T)": 0.8}, {"member": "e⁻ + SbH2(tBu) → SbH2⁻ + tBu (X = tBu, tert-butyl)", "ωB97M-V": 0.72, "PBE0-D3(BJ)": 0.64, "r²SCAN-D4": 0.49, "B2GP-PLYP-D3(BJ)": 0.81, "CCSD(T)": 0.76}, {"member": "e⁻ + SbH2(vinyl) → SbH2⁻ + C2H3 (X = vinyl, vinyl)", "ωB97M-V": 1.41, "PBE0-D3(BJ)": 1.38, "r²SCAN-D4": 1.23, "B2GP-PLYP-D3(BJ)": 1.49, "CCSD(T)": 1.38}, {"member": "e⁻ + SbH2Ph → SbH2⁻ + Ph (X = Ph)", "ωB97M-V": 1.49, "PBE0-D3(BJ)": 1.44, "r²SCAN-D4": 1.28, "B2GP-PLYP-D3(BJ)": 1.62, "CCSD(T)": 1.49}, {"member": "e⁻ + SbH2(SiH3) → SbH2⁻ + SiH3 (X = SiH3, silyl)", "ωB97M-V": 1.15, "PBE0-D3(BJ)": 1.14, "r²SCAN-D4": 1.03, "B2GP-PLYP-D3(BJ)": 1.2, "CCSD(T)": 1.07}, {"member": "e⁻ + SbH2(SiMe3) → SbH2⁻ + SiMe3 (X = SiMe3, trimethylsilyl)", "ωB97M-V": 1.33, "PBE0-D3(BJ)": 1.29, "r²SCAN-D4": 1.17, "B2GP-PLYP-D3(BJ)": 1.37, "CCSD(T)": 1.25}, {"member": "e⁻ + SbH2F → SbH2⁻ + F (X = F)", "ωB97M-V": 2.98, "PBE0-D3(BJ)": 2.89, "r²SCAN-D4": 3.01, "B2GP-PLYP-D3(BJ)": 3.05, "CCSD(T)": 3.03}, {"member": "e⁻ + SbH2Cl → SbH2⁻ + Cl (X = Cl)", "ωB97M-V": 1.88, "PBE0-D3(BJ)": 1.91, "r²SCAN-D4": 1.92, "B2GP-PLYP-D3(BJ)": 1.92, "CCSD(T)": 1.84}, {"member": "e⁻ + SbH2Br → SbH2⁻ + Br (X = Br)", "ωB97M-V": 1.28, "PBE0-D3(BJ)": 1.42, "r²SCAN-D4": 1.43, "B2GP-PLYP-D3(BJ)": 1.42, "CCSD(T)": 1.3}, {"member": "e⁻ + SbH2I → SbH2⁻ + I (X = I)", "ωB97M-V": 0.68, "PBE0-D3(BJ)": 0.86, "r²SCAN-D4": 0.81, "B2GP-PLYP-D3(BJ)": 0.86, "CCSD(T)": 0.7}, {"member": "e⁻ + SbH2(NCO) → SbH2⁻ + NCO (X = NCO, isocyanato)", "ωB97M-V": 1.82, "PBE0-D3(BJ)": 1.85, "r²SCAN-D4": 1.77, "B2GP-PLYP-D3(BJ)": 2.04, "CCSD(T)": 1.87}, {"member": "e⁻ + SbH2(NH2) → SbH2⁻ + NH2 (X = NH2, amido)", "ωB97M-V": 1.22, "PBE0-D3(BJ)": 1.18, "r²SCAN-D4": 1.09, "B2GP-PLYP-D3(BJ)": 1.27, "CCSD(T)": 1.22}, {"member": "e⁻ + SbH2(NHMe) → SbH2⁻ + NHMe (X = NHMe, methylamido)", "ωB97M-V": 0.96, "PBE0-D3(BJ)": 0.91, "r²SCAN-D4": 0.8, "B2GP-PLYP-D3(BJ)": 1.05, "CCSD(T)": 1.0}, {"member": "e⁻ + SbH2(NHtBu) → SbH2⁻ + NHtBu (X = NHtBu, tert-butylamido)", "ωB97M-V": 1.0, "PBE0-D3(BJ)": 0.95, "r²SCAN-D4": 0.83, "B2GP-PLYP-D3(BJ)": 1.1, "CCSD(T)": 1.03}, {"member": "e⁻ + SbH2(NMe2) → SbH2⁻ + NMe2 (X = NMe2, dimethylamido)", "ωB97M-V": 0.69, "PBE0-D3(BJ)": 0.63, "r²SCAN-D4": 0.52, "B2GP-PLYP-D3(BJ)": 0.81, "CCSD(T)": 0.74}, {"member": "e⁻ + SbH2(NEtMe) → SbH2⁻ + NEtMe (X = NEtMe, ethylmethylamido)", "ωB97M-V": 0.66, "PBE0-D3(BJ)": 0.61, "r²SCAN-D4": 0.49, "B2GP-PLYP-D3(BJ)": 0.78, "CCSD(T)": 0.72}, {"member": "e⁻ + SbH2(NEt2) → SbH2⁻ + NEt2 (X = NEt2, diethylamido)", "ωB97M-V": 0.64, "PBE0-D3(BJ)": 0.58, "r²SCAN-D4": 0.46, "B2GP-PLYP-D3(BJ)": 0.77, "CCSD(T)": 0.7}, {"member": "e⁻ + SbH2(NiPr2) → SbH2⁻ + NiPr2 (X = NiPr2, diisopropylamido)", "ωB97M-V": 0.64, "PBE0-D3(BJ)": 0.58, "r²SCAN-D4": 0.43, "B2GP-PLYP-D3(BJ)": 0.76, "CCSD(T)": 0.66}, {"member": "e⁻ + SbH2(OMe) → SbH2⁻ + OCH3 (X = OMe, methoxo)", "ωB97M-V": 1.34, "PBE0-D3(BJ)": 1.24, "r²SCAN-D4": 1.23, "B2GP-PLYP-D3(BJ)": 1.49, "CCSD(T)": 1.46}, {"member": "e⁻ + SbH2(OEt) → SbH2⁻ + OEt (X = OEt, ethoxo)", "note": "OEt keeps 1 imaginary mode, of up to 64i cm⁻¹, which pushing the atoms that way didn't remove.", "ωB97M-V": 1.34, "PBE0-D3(BJ)": 1.24, "r²SCAN-D4": 1.22, "B2GP-PLYP-D3(BJ)": 1.51, "CCSD(T)": 1.47}, {"member": "e⁻ + SbH2(OiPr) → SbH2⁻ + OiPr (X = OiPr, isopropoxo)", "ωB97M-V": 1.4, "PBE0-D3(BJ)": 1.31, "r²SCAN-D4": 1.29, "B2GP-PLYP-D3(BJ)": 1.57, "CCSD(T)": 1.53}, {"member": "e⁻ + SbH2(OtBu) → SbH2⁻ + OtBu (X = OtBu, tert-butoxo)", "ωB97M-V": 1.38, "PBE0-D3(BJ)": 1.29, "r²SCAN-D4": 1.25, "B2GP-PLYP-D3(BJ)": 1.55, "CCSD(T)": 1.49}, {"member": "e⁻ + SbH2(OSiMe3) → SbH2⁻ + OSiMe3 (X = OSiMe3, trimethylsiloxo)", "ωB97M-V": 2.06, "PBE0-D3(BJ)": 1.97, "r²SCAN-D4": 1.92, "B2GP-PLYP-D3(BJ)": 2.25, "CCSD(T)": 2.19}, {"member": "e⁻ + SbH2(SH) → SbH2⁻ + SH (X = SH, sulfanyl)", "ωB97M-V": 1.17, "PBE0-D3(BJ)": 1.22, "r²SCAN-D4": 1.17, "B2GP-PLYP-D3(BJ)": 1.23, "CCSD(T)": 1.13}, {"member": "e⁻ + SbH2(SMe) → SbH2⁻ + SMe (X = SMe, methanethiolato)", "ωB97M-V": 1.01, "PBE0-D3(BJ)": 1.05, "r²SCAN-D4": 0.99, "B2GP-PLYP-D3(BJ)": 1.1, "CCSD(T)": 1.0}], "agreement": {"margin": 0.05, "all methods": {"on_each_member's_sign": {"agree": 28, "disagree": 0}, "on_each_pair's_order": {"agree": 306, "disagree": 19, "too_close_to_tell": 53}}, "PBE0-D3(BJ) against ωB97M-V": {"on_each_member's_sign": {"agree": 28, "disagree": 0}, "on_each_pair's_order": {"agree": 331, "disagree": 5, "too_close_to_tell": 42}, "mean_difference": -0.0286, "mean_absolute_difference_as_percent_of_the_mean_size": 5.0, "mean_absolute_difference_in_changes_between_members_as_percent_of_their_mean_size": 12.8}, "r²SCAN-D4 against ωB97M-V": {"on_each_member's_sign": {"agree": 28, "disagree": 0}, "on_each_pair's_order": {"agree": 324, "disagree": 9, "too_close_to_tell": 45}, "mean_difference": -0.106, "mean_absolute_difference_as_percent_of_the_mean_size": 10.6, "mean_absolute_difference_in_changes_between_members_as_percent_of_their_mean_size": 20.0}, "B2GP-PLYP-D3(BJ) against ωB97M-V": {"on_each_member's_sign": {"agree": 28, "disagree": 0}, "on_each_pair's_order": {"agree": 330, "disagree": 3, "too_close_to_tell": 45}, "mean_difference": 0.103, "mean_absolute_difference_as_percent_of_the_mean_size": 8.4, "mean_absolute_difference_in_changes_between_members_as_percent_of_their_mean_size": 12.3}, "CCSD(T) against ωB97M-V": {"on_each_member's_sign": {"agree": 28, "disagree": 0}, "on_each_pair's_order": {"agree": 329, "disagree": 3, "too_close_to_tell": 46}, "mean_difference": 0.0254, "mean_absolute_difference_as_percent_of_the_mean_size": 4.2, "mean_absolute_difference_in_changes_between_members_as_percent_of_their_mean_size": 12.8}}}]}